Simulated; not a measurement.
{"property": "how strain changes a point defect's energies", "host": "fcc Rh", "formula": "Rh", "defect": "Ru on a site of Rh", "symbol": "Ru_Rh", "method": "Plane-wave PAW DFT, in a supercell of 108 sites with 6×6×6 k-points, Methfessel–Paxton smearing of 0.2 eV and the defect's own symmetry, at 0 K and without vibrations, dispersion or spin–orbit coupling. It started on that site and was rattled and relaxed, and no other site was searched. PBEsol relaxed the atoms to 0.005 eV/Å without strain, and to 0.01 at each strain of the series. r²SCAN and RPBE each moved the atoms again, without strain. Each method has its own lattice and elastic constants, and its cutoff's middle is 390 eV in PBEsol, 450 eV in r²SCAN and 390 eV in RPBE. Each relaxed cell was searched for lower electronic states of that symmetry. A strained one starts from the unstrained structure and magnetic order, so another form may come lower under strain. Dipoles come from the stress less the perfect supercell's, averaged over the defect's own symmetry.", "known_error": "On about 4×4×4 k-points the main method (PBEsol, or RPBE in Fe, Co and Ni) missed 63 measured volumes of solutes and vacancies in elemental metals by just over 25% of their mean size on average, with every clear sign right, which narrowly fails a mark that was set beforehand. It was worst in iron and for both vacancies that were checked, whose contractions came out about twice the measured ones. No compound was checked. The series' departures from straight lines depend on the k-mesh, and are unsure.", "definitions": "Strain and stress are positive in tension. The conventional cell's a lies along x and its b in the plane of x and y, and tensors are listed as xx, yy, zz, yz, xz and xy. The elastic dipole is minus the formation energy's slope in the strain, with the atoms' chemical potentials fixed. The relaxation volume is that energy's slope in the pressure, where 1 Å³ is 6.24 meV/GPa. It's the crystal's change of volume at a fixed number of sites. An atom's listed neighbours are only its nearest, and may leave out bonds that are over about a tenth longer. Under biaxial strain the crystal is a film on the named plane with a free face, and under uniaxial stress a bar along the named direction with free sides, both by linear elasticity.", "notes": [], "host_crystal": {"space_group": "Fm-3m", "a_b_c_Å": {"PBEsol": [3.78, 3.78, 3.78], "r²SCAN": [3.8, 3.8, 3.8], "RPBE": [3.853, 3.853, 3.853]}, "volume_per_atom_Å3": {"PBEsol": 13.5, "r²SCAN": 13.72, "RPBE": 14.3}, "bulk_modulus_GPa": {"PBEsol": 296, "r²SCAN": 282, "RPBE": 239}, "elastic_constants_in_PBEsol_GPa": {"C11": 473, "C12": 208, "C44": 214}}, "structure_in_PBEsol": {"point_group_within_0.04_Å": "m-3m", "in_words": "One Ru has 12 Rh at 2.66 Å, and lies on a site of Rh, which in the perfect crystal has 12 neighbours at a mean 2.67 Å.", "nearest_atoms_Å": ["Ru 0.00 0.00 0.00", "Rh 1.88 1.88 0.00", "Rh 1.88 0.00 1.88", "Rh 1.88 0.00 -1.88", "Rh -1.88 1.88 0.00", "Rh -1.88 -1.88 0.00", "Rh 0.00 -1.88 -1.88", "Rh -1.88 0.00 1.88", "Rh 0.00 1.88 1.88", "Rh 0.00 -1.88 1.88", "Rh 1.88 -1.88 0.00", "Rh -1.88 0.00 -1.88", "Rh 0.00 1.88 -1.88"]}, "Bader_charges_and_volumes_in_PBEsol": "Ru +0.23 e and 13.2 Å³", "elastic_dipole_eV": {"PBEsol": [-0.4, -0.4, -0.4, 0.0, 0.0, 0.0], "r²SCAN": [-0.4, -0.4, -0.4, 0.0, 0.0, 0.0], "RPBE": [-0.5, -0.5, -0.5, 0.0, 0.0, 0.0]}, "relaxation_volume_Å3": {"PBEsol": -0.2, "r²SCAN": -0.2, "RPBE": -0.4}, "slopes_of_the_formation_energy": {"meV_per_%_of_biaxial_strain": {"(1 1 1)": {"PBEsol": 5, "r²SCAN": 6, "RPBE": 8}}, "meV_per_%_of_strain_under_uniaxial_stress": {"[1 0 0]": {"PBEsol": 1, "r²SCAN": 2, "RPBE": 2}}}, "agreement_of_the_methods": "Each of the defect's volumes and slopes has 3 methods. Of the 1 that aren't close to zero, they agree on every sign, and their range is a median 36% of the largest size.", "series_in_PBEsol": {"hydrostatic_pressure": {"volume_change_%": [-1.5, 0.0, 1.5], "pressure_GPa": [4.63, 0.0, -4.26], "defect": {"change_in_formation_energy_meV": [-5, 0, 6], "mean_distance_from_Ru_to_its_12_nearest_Rh_Å": [2.647, 2.66, 2.672]}}, "biaxial_strain_on_(1 1 1)": {"strain_%": [-2.0, -1.0, 0.0, 1.0, 2.0], "stress_GPa": [-14.8, -6.96, 0.0, 6.14, 11.53], "volume_change_per_unit_strain": 1.47, "defect": {"change_in_formation_energy_meV": [-6, -4, 0, 6, 14], "mean_distance_from_Ru_to_its_12_nearest_Rh_Å": [2.635, 2.647, 2.66, 2.672, 2.684]}}, "uniaxial_stress_along_[1 0 0]": {"strain_%": [-1.0, 0.0, 1.0], "stress_GPa": [-3.49, 0.0, 3.43], "volume_change_per_unit_strain": 0.39, "defect": {"change_in_formation_energy_meV": [-1, 0, 2], "mean_distance_from_Ru_to_its_12_nearest_Rh_Å": [2.656, 2.66, 2.663]}}}, "run_times": ["PBEsol relaxation, in the DFT code (108 atoms): 25 s on 32 vCPUs (AMD EPYC).", "PBEsol relaxation and search for lower states of the perfect supercell, in the DFT code (108 atoms): 90 s on 32 vCPUs (AMD EPYC).", "PBEsol relaxation and search for lower states, in the DFT code (108 atoms): 224 s on 32 vCPUs (AMD EPYC).", "PBEsol relaxations and searches for lower states under strain of the perfect supercell, in the DFT code, 3 runs (108 atoms): 235 to 547 s each on 32 vCPUs (AMD EPYC).", "PBEsol relaxations and searches for lower states under strain, in the DFT code, 3 runs (108 atoms): 404 to 1,036 s each on 32 vCPUs (AMD EPYC).", "r²SCAN relaxation and search for lower states of the perfect supercell, in the DFT code (108 atoms): 166 s on 32 vCPUs (AMD EPYC).", "r²SCAN relaxation and search for lower states, in the DFT code (108 atoms): 374 s on 32 vCPUs (AMD EPYC).", "RPBE relaxation and search for lower states of the perfect supercell, in the DFT code (108 atoms): 82 s on 32 vCPUs (AMD EPYC).", "RPBE relaxation and search for lower states, in the DFT code (108 atoms): 232 s on 32 vCPUs (AMD EPYC)."]}